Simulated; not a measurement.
{"formula": "Bi4O4Se3", "space_group": "Amm2", "property": "refractive index and optical absorption", "method": {"name": "r²SCAN with spin–orbit coupling, by independent particles, with the shift that would give HSE06's gap without the coupling, and without excitons, local fields or phonons", "program": "dft", "known_error": "In our tests it missed 15 measured gaps of compounds of Tl, Pb or Bi by 0.4 eV on average, mostly too low, and eight refractive indices were 4% too high."}, "notes": ["Each transition is smeared by 0.1 eV, which limits how well an onset is placed.", "The remaining notes are on the crystal's structure and ground state.", "The ground state's two gaps alone don't show whether spin–orbit coupling has inverted the bands.", "Without spin–orbit coupling, the gap in r²SCAN of a compound of Pb, Bi or Po can be far wider than the real one, as it is in PbTe and Bi₂Te₃.", "With spin–orbit coupling a gap in r²SCAN is usually too narrow, unless the bands are inverted, so it needn't be nearer the real one than the gap without."], "values": {"refractive_index_at_long_wavelengths": 3.46, "electronic_permittivity": 12.0, "refractive_index_at_589_nm": 4.45, "refractive_index_at_589_nm_by_polarisation": {"along a": 5.37, "along b": 4.13, "along c": 3.71}, "birefringence_at_long_wavelengths": 0.712, "birefringence_at_589_nm": 1.655, "abbe_number": null, "onset_of_direct_absorption_at_1_per_μm_eV": 1.22, "onset_above_band_gap_eV": 0.52, "onset_of_direct_absorption_at_10_per_μm_eV": 1.96, "direct_absorption_at_589_nm_per_μm": 18, "efficiency_of_an_ideal_solar_cell_0.5_μm_thick_by_direct_absorption_percent": 15.6}, "structure": {"cell": {"a": 8.379, "b": 3.923, "c": 13.283}, "sites": [["Bi", "2a", 0, 0, 0], ["Bi", "2b", 0.5, 0, 0.0165], ["Bi", "4c", 0.2324, 0, 0.6879], ["O", "2a", 0, 0, 0.5824], ["O", "2b", 0.5, 0, 0.612], ["O", "4c", 0.2402, 0, 0.0848], ["Se", "2a", 0, 0, 0.2968], ["Se", "4c", 0.3542, 0, 0.3516]], "relaxed_in": "r²SCAN", "starting_structure": "a calculated one, made by putting other elements into a structure from the Materials Project or the Crystallography Open Database and relaxing it with the learned potential PET-OMat"}, "ground_state": {"method": "r²SCAN", "program": "dft", "energy_above_hull_meV_per_atom": 49, "magnetic_order": "none"}, "notes_on_the_results": {"notes": ["Every transition is moved up by 0.36 eV, which without the coupling would make the least direct gap 1.59 eV, as in HSE06. The coupling narrows r²SCAN's least direct gap by 0.79 eV, to 0.44 eV, which the shift makes 0.80 eV. It narrows r²SCAN's band gap by 0.52 eV, and the same change turns the 1.23 eV in HSE06 into 0.71 eV.", "Direct absorption that is under 1 per μm, but can still matter in a thick piece, begins at the least direct gap of 0.80 eV.", "Some polarisation reaches 1 per μm at 0.89 eV, and at 1.73 eV all of them do, a spread of 0.84 eV. By axis, it is first reached at 1.62 eV along a, 0.89 eV along b and 1.73 eV along c. In between, the strongest absorption falls back to 1.9 per μm, at 1.56 eV.", "Up to 8 eV, the mean ε₂, smoothed, has a peak of 17 at 3.1 eV.", "Light of 589 nm lies above the direct gap, so the index there is the real part of a complex one, which we haven't tested and which can change fast with the wavelength. The mean index doesn't rise from 656 nm to 486, where it is 4.35 and 4.29, so it has no Abbe number.", "Sunlight (AM1.5G) offers 60.2 mA/cm² above the band gap of 0.71 eV, of which a film 500 nm thick on a mirror, with no reflection at its front, absorbs 40.3 by direct transitions. With only the radiative loss of a perfect absorber with that gap, a film's efficiency would be 15.6%.", "Without the coupling, by the same functional and shift, absorption would reach 1 per μm at 2.12 eV, which is 0.89 eV above its band gap of 1.23 eV; the spread between polarisations would be 0.22 eV; at 589 nm the absorption would be 0.48 per μm and the index 3.99; a film's efficiency would be 11.6%.", "Local fields, which are strong in a molecule or a molecular ion, would lower the index most along its bonds, and can halve the birefringence. The coupling could be strong enough here to have inverted the bands, which this crystal's symmetry wouldn't show. If it has, this isn't an ordinary insulator's spectrum."]}, "run_times": {"this_property": ["r²SCAN single point, 2 runs (11 atoms): 9 s (48 k-points) and 22 s (240 k-points) on 4 vCPUs (AMD EPYC).", "HSE06 single point with band energies (11 atoms, 80 k-points, bands at 5 k-points): 4.2 min on 16 vCPUs (Intel Xeon).", "r²SCAN+SOC single point with band energies (11 atoms, 80 k-points, with a search for the band edges over many further k-points): 1.7 min on 16 vCPUs (AMD EPYC).", "r²SCAN+SOC ground state and band symmetries (11 atoms, 256 k-points): 1.8 min on 16 vCPUs (Intel Xeon).", "r²SCAN+SOC single point with independent-particle optics (11 atoms, 108 k-points, 2,916-point k-mesh for the optics, 86 empty bands): 77 min on 16 vCPUs (AMD EPYC).", "r²SCAN single point with independent-particle optics (11 atoms, 108 k-points, 2,916-point k-mesh for the optics, 43 empty bands): 6.0 min on 16 vCPUs (Intel Xeon).", "r²SCAN single point with independent-particle optics (11 atoms, 144 k-points, 43 empty bands): 5.4 min on 4 vCPUs (AMD EPYC).", "Together these used 24 vCPU-hours."]}}